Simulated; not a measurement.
{"formula": "BiPaSi2O8", "space_group": "I-4m2", "property": "effective masses", "method": {"name": "r²SCAN without spin–orbit coupling or phonons, as the bare bands' conductivity masses, averaged over each edge's carriers at 300 K", "program": "The DFT code and BoltzTraP2 26.3.1"}, "notes": ["A carrier's mass is the harmonic mean over directions.", "The distance to the next band is the least at one k-point, among the states within 0.1 eV of the edge.", "Values are capped at 50 mₑ. A heavier mass is only rough, and the interpolation's noise can make it far too light.", "In reality an actinide's 5f bands are much changed by spin–orbit coupling and by correlation, which are left out, so the figures for any edge that is made of them are only a rough guide.", "Coordinates of k are in the reciprocal axes of the conventional cell.", "The remaining notes are on the crystal's structure and ground state.", "Few compounds of Pa have been made, so a missing competing phase is likelier than usual.", "Where empty 5f levels set the gap, that in r²SCAN can be far narrower than a hybrid functional's, and we haven't tested it against measurement.", "With spin–orbit coupling a gap in r²SCAN is usually too narrow, so it needn't be nearer the real one than the gap without."], "caution": "Some of these results are doubtful; see the notes after them.", "structure": {"cell": {"a": 7.021, "c": 6.22}, "sites": [["Bi", "2a", 0, 0, 0], ["Pa", "2c", 0, 0.5, 0.25], ["Si", "2b", 0, 0, 0.5], ["Si", "2d", 0, 0.5, 0.75], ["O", "8i", 0.1849, 0, 0.6614], ["O", "8i", 0.3279, 0, 0.074]], "relaxed_in": "r²SCAN", "starting_structure": "a calculated one from the Alexandria database"}, "values": {"electron_mass_mₑ": 21, "electron_masses_by_direction_mₑ": {"in the ab plane": "over 50", "along c": 8.0}, "electron_density_of_states_mass_mₑ": 23, "effective_density_of_conduction_states_at_300_K_per_cm3": 2.8e+21, "conduction_bottom_at": "zone-boundary point k = (0.5, 0.5, 0.5)", "distance_to_the_next_conduction_band_eV": 0.03, "hole_mass_mₑ": 0.75, "hole_masses_by_direction_mₑ": {"in the ab plane": 0.53, "along c": 5.1}, "hole_density_of_states_mass_mₑ": 1.7, "effective_density_of_valence_states_at_300_K_per_cm3": 5.4e+19, "valence_top_at": "zone-boundary point k = (0.5, 0.5, 0)", "distance_to_the_next_valence_band_eV": 1.28}, "ground_state": {"method": "r²SCAN", "program": "dft", "energy_above_hull_meV_per_atom": 36, "magnetic_order": "none"}, "notes_on_the_results": {"notes": ["Electrons, whose edge lies at the zone-boundary point k = (0.5, 0.5, 0.5): 120 mₑ in the ab plane and 8.02 along c, with a harmonic mean of 21.3. Their density-of-states mass, with all bands and valleys, is 23.1 mₑ. At the edge's own wavevector, the next band lies 0.15 eV higher. Among the states within 0.1 eV of the edge, that vertical distance falls to about 0.03 eV."], "on_the_method": {"known_error": "We have no test on bands as narrow as its electrons', whose masses depend strongly on the functional, and whose real carriers often hop as small polarons."}}, "run_times": {"this_property": ["r²SCAN single point with band energies, 2 runs (12 atoms, 4×4×4 k-mesh): 11 s (bands at 23 k-points) and 13 s (bands at 40 k-points) on 4 vCPUs (Intel Xeon).", "r²SCAN single point with band energies, 4 runs (12 atoms, 4×4×4 k-mesh): from 5 s (bands at 228 k-points) to 17 s (bands at 320 k-points) on 16 vCPUs, summing to 45 s.", "BoltzTraP2, band interpolation and Boltzmann transport (12 atoms, 7 bands, 415 irreducible k-points): 19 s on 4 vCPUs (Intel Xeon).", "Together these used 15 vCPU-minutes."]}}